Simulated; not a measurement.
{"formula": "Sr3Pd2Cu", "space_group": "Pnma", "property": "orbital make-up of the electronic states", "method": {"name": "r²SCAN, with Löwdin's projections of the states", "program": "our DFT code", "known_error": "In our tests on 61 crystals, our DFT code and VASP agreed within 0.05 eV on a centre and 1 point on a share nine times in ten, but another choice of orbitals often changes a share by 10 to 60% of itself, and typically moves a centre by 0.1 eV, or by 0.3 for an early metal's d and 0.7 for a metal's p."}, "notes": ["Our DFT code projects the states on free atoms' orbitals, made orthogonal by Löwdin's method, and our own script averages over energy, so counts and shares are approximate.", "A shell's centre is the mean energy of the middle 80% of its filled states, over all its element's atoms, and its marks are the means around their 10% and 90% points. Its count includes its share of the bonds, so a formally empty shell has one too.", "Energies are from the Fermi level, and states are counted down to −12 eV. A shell may have gaps between its marks, so its centre is a mean and needn't be a level. Weight in a distant band can pull a mark far out, and the centre too.", "Densities of states are of both spins, and are converged to about 5%, except beside narrow peaks and in dips. Those at the Fermi level are averaged over about 0.1 eV, so beside a steep edge they take in its tail.", "The rest of the states lies in shells that aren't named, such as most elements' outer s, or in no orbital, as between the atoms. Most metals' empty p shells aren't projected on, so their neighbours' counts and shares take in part of that weight.", "The empty d shell of Sr is projected on for the shares, and not for the counts.", "The d shell of Sr is wide enough to take in part of the neighbours' states, so its weight at the Fermi level can be too high."], "values": {"filled_shells": {"Pd 4d": {"electrons_per_atom": 9.7, "centre_eV": -2.73, "lower_mark_eV": -3.5, "upper_mark_eV": -2.0}, "Cu 3d": {"electrons_per_atom": 9.9, "centre_eV": -2.82, "lower_mark_eV": -3.6, "upper_mark_eV": -1.8}}, "states_at_the_fermi_level_per_eV_per_atom": 0.52, "mean_states_per_eV_per_atom_in_ranges_from_the_fermi_level": {"−1.5 to 0 eV": 0.34, "−0.3 to 0 eV": 0.47, "0 to 0.3 eV": 0.49, "0 to 1.5 eV": 0.67}, "shares_at_the_fermi_level_percent": {"Sr 4d": 51, "Pd 4d": 8, "Cu 3d": 3, "the rest": 38}, "states_at_the_fermi_level_per_eV_per_atom_of_its_element": {"Sr 4d": 0.54, "Pd 4d": 0.12, "Cu 3d": 0.089}}, "structure": {"cell": {"a": 12.252, "b": 4.384, "c": 12.415}, "sites": [["Sr", "4c", 0.0602, 0.25, 0.1241], ["Sr", "4c", 0.2049, 0.25, 0.8057], ["Sr", "4c", 0.3824, 0.25, 0.0557], ["Pd", "4c", 0.3011, 0.25, 0.486], ["Pd", "4c", 0.4673, 0.25, 0.8159], ["Cu", "4c", 0.1269, 0.25, 0.3689]], "relaxed_in": "r²SCAN", "starting_structure": "a calculated one from the Alexandria database"}, "ground_state": {"method": "r²SCAN", "program": "our DFT code", "energy_above_hull_meV_per_atom": 18, "magnetic_order": "none"}, "notes_on_the_results": {"notes": ["Within 1.5 eV of the Fermi level the density of states, per eV and atom and averaged over about 0.1 eV, is highest (1.16) at +1.40 eV. Within 1.5 eV of the Fermi level it is lowest (0.18) at −0.45 eV."]}, "run_times": {"this_property": ["Our DFT code, r²SCAN single point with density of states, 2 runs (24 atoms, 72 k-points, 540-point k-mesh for the density of states): 3.4 to 4.3 min each on 16 vCPUs (Intel Xeon).", "Of these, the runs added for the analysis of the shells (methods run: r²SCAN) used 55 vCPU-minutes.", "Of these, the runs added for the analysis of the Fermi level (methods run: r²SCAN) used 69 vCPU-minutes.", "A calculation may also rest on runs that weren't added for it."]}}